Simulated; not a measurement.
{"formula": "AgNO3", "space_group": "R3m", "property": "refractive index and optical absorption", "method": {"name": "r²SCAN by independent particles, moved to HSE06's gap, without excitons, local fields, phonons or spin–orbit coupling", "program": "dft", "known_error": "In our tests on 54 crystals with direct gaps over 1.2 eV, it missed the refractive index measured below the gap by 3% on average, while Abbe numbers were about a quarter too high, and absorption near the edge was often only half the measured."}, "notes": ["Local fields, which are strong in a molecule or a molecular ion, would lower the index most along its bonds, and can halve the birefringence.", "The onsets share the error of HSE06's gap. In our tests on 80 compounds of Cu or Ag, HSE06 missed the measured gap by 0.35 eV on average, and was usually too narrow.", "Coordinates of k are in the reciprocal axes of the conventional cell.", "The remaining notes are on the crystal's structure and ground state.", "A real form can lie above another if it is made at high pressure or temperature. DFT can also misrank two forms, as r²SCAN puts rutile above anatase, and hcp Co above bcc.", "r²SCAN puts Cu's and Ag's filled d levels too high, so such a compound's gap is typically 0.8 to 1.5 eV too narrow, and can close."], "structure": {"cell": {"a": 5.087, "c": 8.172}, "sites": [["Ag", "3a", 0, 0, 0], ["N", "3a", 0, 0, 0.4203], ["O", "9b", 0.1423, 0.8577, 0.4179]], "relaxed_in": "r²SCAN", "starting_structure": "a calculated one from the Materials Project"}, "values": {"refractive_index_at_long_wavelengths": 1.83, "electronic_permittivity": 3.35, "refractive_index_at_589_nm": 1.87, "refractive_index_at_589_nm_by_polarisation": {"across c": 1.99, "along c": 1.61}, "birefringence_at_long_wavelengths": 0.342, "birefringence_at_589_nm": 0.378, "abbe_number": 26, "onset_of_direct_absorption_at_1_per_μm_eV": 4.17, "onset_above_band_gap_eV": 0.68, "onset_of_direct_absorption_at_10_per_μm_eV": 4.58, "direct_absorption_at_589_nm_per_μm": 0, "efficiency_of_an_ideal_solar_cell_0.5_μm_thick_by_direct_absorption_percent": 0.0}, "measured": ["Measured on AgNO3 (Pbca): refractive index 1.729 (at 589 nm).", "Measured on AgNO3 (Pbca): refractive index 1.744 (293 K)."], "ground_state": {"method": "r²SCAN", "program": "dft", "energy_above_hull_meV_per_atom": 24, "magnetic_order": "none"}, "notes_on_the_results": {"notes": ["Every transition is moved up by 1.40 eV, which makes the least direct gap 4.16 eV, as in HSE06. The band gap in HSE06 is 3.49 eV, and without phonons nothing is absorbed between the two.", "The transition across r²SCAN's least direct gap, at a point near k = (0.04, 0.02, 1.5), is weak: its Kane energy 2|p|²/m is 0.05 eV, as a mean over polarisations (0.08 across c and 0.00 along c). The first transition at that point whose mean Kane energy is 1 eV or more lies 1.72 eV higher.", "Some polarisation reaches 1 per μm at 4.16 eV, and at 4.68 eV all of them do, a spread of 0.52 eV. By axis, it is first reached at 4.16 eV across c and 4.68 eV along c.", "Up to 11 eV, the mean ε₂, smoothed, has peaks of 3.0 at 5.6 eV, 3.9 at 7.6 eV and 2.5 at 10.6 eV.", "The remaining notes are on the crystal's structure and ground state.", "The crystal lies 24 meV per atom above another structure of this formula, one from the Materials Project in space group Pbca."]}, "run_times": {"this_property": ["HSE06 single point with band energies (5 atoms, 175 k-points, bands at 4 k-points): 13 s on 16 vCPUs (AMD EPYC).", "r²SCAN single point with independent-particle optics, 2 runs (5 atoms, 7×7×7 k-mesh): 6 s (1 k-point for the optics, 9 empty bands) and 30 s (15 empty bands) on 4 vCPUs (AMD EPYC).", "Together these used 5.9 vCPU-minutes."]}}